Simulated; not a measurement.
{"formula": "NaSbF4", "space_group": "P2_1/c", "property": "pair of antisites", "of": {"defect": "Na and Sb on each other's sites", "charge": 0}, "method": {"name": "r²SCAN+rVV10 supercell, relaxed in a fixed cell", "program": "dft", "known_error": "It wasn't checked against measurement; in our tests larger cells changed it by up to 0.52 eV, and may change it by more where the two atoms aren't neighbours or leave their sites."}, "notes": ["Only the neutral defect was calculated, though in a crystal with a gap a charged one may cost less.", "The values leave out spin–orbit coupling.", "The remaining notes are on the crystal's structure and ground state.", "The gap of a halide in r²SCAN+rVV10 is typically 25 to 35% too narrow, by our tests."], "caution": "Some of these results are doubtful; see the notes after them.", "structure": {"cell": {"a": 7.87, "b": 5.316, "c": 8.486, "beta": 97.54}, "sites": [["Na", "4e", 0.1221, 0.2203, 0.1478], ["Sb", "4e", 0.336, 0.7366, 0.3709], ["F", "4e", 0.1221, 0.5653, 0.8488], ["F", "4e", 0.1631, 0.0353, 0.9166], ["F", "4e", 0.2623, 0.5997, 0.157], ["F", "4e", 0.394, 0.0449, 0.2332]], "relaxed_in": "r²SCAN+rVV10", "starting_structure": "a measured one from the Crystallography Open Database"}, "values": {"energy_to_exchange_two_nearby_atoms_eV": null}, "ground_state": {"method": "r²SCAN+rVV10", "program": "dft", "energy_above_hull_meV_per_atom": 0, "magnetic_order": "none"}, "notes_on_the_results": {"notes": ["Its energy isn't settled. Of the 38 atoms over 5.0 Å away, it moves 1 by more than the 0.5 Å that is allowed. The largest such move is F's 0.54 Å, so the supercell may be too small for it, or the crystal unstable. In a supercell of 96 atoms that repeats every 10.8 Å, the calculation gave 1.38 eV for the exchange of Na–Sb (3.59 Å). A lone swap's energy in this crystal may be very different, so nothing here counts as a value. A learned potential (PET-OMat) gave DFT its first guess.", "The remaining notes are on the crystal's structure and ground state.", "Its volume ends 8% smaller than in the measured structure from which it began. The calculation leaves out thermal and zero-point expansion.", "Learned potentials relaxed some other structures of this formula and put them higher, and DFT didn't calculate them, so one may still be lower."]}, "run_times": {"this_property": ["The learned potential PET-OMat, relaxations of a supercell with an antisite pair (96 atoms, 4 defect positions): 2.7 min on 16 vCPUs (AMD EPYC).", "r²SCAN+rVV10 relaxation in a fixed cell, 5 runs (96 atoms, 6 k-points): from 50 s (7 steps) to 82 s (11 steps) on 16 vCPUs (AMD EPYC), summing to 5.4 min.", "r²SCAN+rVV10 single point, 10 runs: from 7 s (24 atoms, 48 k-points) to 56 s (96 atoms, 6 k-points, spin-polarised) on 16 vCPUs (AMD EPYC), summing to 6.6 min.", "r²SCAN+rVV10 single point (24 atoms, 24 k-points): 12 s on 4 vCPUs (AMD EPYC).", "Together these used 3.9 vCPU-hours.", "Its runs, timed or not, include those on the perfect crystal."]}}